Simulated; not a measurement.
{"title": "A matched pair for the selective deposition of HfO₂: Hf(MeCp)₂Me(OMe), with BuSH as the inhibitor, on W(110) and on SiO₂", "precursor": "Hf(MeCp)₂Me(OMe) [methoxo(methyl)bis(methylcyclopentadienyl)hafnium]", "inhibitor": "BuSH [butanethiol]", "co-reactant": "H₂O [water]", "series": ["Selective deposition: each precursor, after BuSH [butanethiol], on two surfaces. The first is bare W(110), and the second is amorphous SiO₂ with 4.1 OH per nm²", "Selective deposition: Hf(MeCp)₂Me(OMe) [methoxo(methyl)bis(methylcyclopentadienyl)hafnium], after each inhibitor, on two surfaces. The first is bare W(110), and the second is amorphous SiO₂ with 4.1 OH per nm²"], "method": "Plane-wave PAW DFT, on periodic slabs. Learned potentials quenched any glass and proposed the poses and paths, and r²SCAN+rVV10 refined the lowest, so it gives the structures, bond lengths and charges. The other functionals' energies are single points on those structures, with hybrids only where the slab has a gap. A lower pose or path may exist, and only a few sorts of first reaction were searched. On a layer those were up to three sorts at what is left of the surface, and one attack on the inhibitor.", "known_errors": "Such calculations failed our test of whether they predict a measured selectivity. A kinetic rule, which we fixed beforehand, turned their energies into a call of growth on one surface, on the other, or with no selectivity. It was right for 22 of 50 published cases (44%), where always saying “no selectivity” is right for 25. Of the 25 selective cases it got 6 and had 3 backwards, and it called 9 of the other 25 selective. Where all the functionals agreed it was right for 19 of 38. On 24 further cases it got 11, as does that same guess. This tests the slabs, the energies and that rule together, and says nothing of any one energy's accuracy. The simpler comparisons of rates that are given here weren't tested themselves, and neither they nor the methods' agreement should be read as a forecast of whether or where a film grows. Each surface is one small, ideal patch, which is taken to stay as it is. A rate is that of the most reactive site that was found, however scarce, so a face with few such sites can seem as reactive as one with many. Steps, grain boundaries, dirt, later reactions, the precursor's decomposition in the gas and the growth of nuclei are left out, so a ratio of first steps' rates isn't a film's selectivity. This method's transition states missed our check against measurements: r²SCAN+rVV10 put 18 of 19, mostly of small molecules on silicon and metals, lower against the gas than experiments do, and was off by 0.38 eV on average (76% of their mean size, or 3.7 decades in a rate at 250 °C), and rev-vdW-DF2 by 0.30 eV (59%). A second check judged r²SCAN+rVV10's mean errors by pass marks that we fixed beforehand. Its measurements are mostly of small molecules, and its desorptions mostly of weakly bound ones, near 200 K. The 55 free-energy barriers to desorption from metals were 22% off, mostly too high, which passes, but is no better than guessing one value for all (rev-vdW-DF2 was 30% off, mostly too low, and misses). Without Au and Ag r²SCAN+rVV10's error is 32%, which would miss. The 31 on bare oxides and graphite were 18% off, which passes (rev-vdW-DF2 was 29% off, and misses). The 20 prefactors of desorption were 1.5 decades off, mostly too high, which only just passes, but is no better than guessing one value for all. The 16 free-energy barriers to a first reaction on metals were 26% off, mostly too low, which misses (rev-vdW-DF2 was 26% off, mostly too low, and misses). The 14 free-energy barriers to a layer's decomposition on metals were 51% off, mostly too high, which misses, and is no better than guessing one value for all (rev-vdW-DF2 was 50% off, and misses). The worst was four times too high, in a perfect layer that left its fragments no free site, and 3 more layers gave no value. The 10 chances that a precursor reacts at a collision were 4.2 decades off, too high in 8, which misses, and is no better than guessing one value for all (rev-vdW-DF2 was 4.0 decades off, too high in 8, and misses). About half of those references are our estimates from the dose that saturates a face, whereas the calculation is for its best site. The 12 chances that H₂ or CH₄ reacts at a collision with a metal were 1.6 decades off, too high in 12, which passes (rev-vdW-DF2 was 1.0 decades off, too high in 10, and passes). The 43 full layers' densities were 27% off, which misses. On metals the outcome was right for 42 of 43 molecules that react on heating, and 18 of 27 that leave whole, which misses. Another 5 of its slowest cases hadn't ended. No rate was checked for a precursor of Mo, Ru or Hf, on a native oxide, or for any precursor on a layer. The SiO₂ slab isn't in its lowest form. The values here count from the slab as it was prepared, unless they say otherwise.", "definitions": "Energies are electronic ones, in eV, with no zero-point term. A binding energy, a top and a reaction energy count from the surface and the molecule apart, and are negative where they lie lower. A reaction's top is its highest saddle, or what stands in for one, and its products may lie higher still. Its barrier is that top above the whole molecule's bound state, as it's given. No barrier was searched between that state and the gas or a path's start, so the desorption barrier is taken as the binding's size. A reaction's values are those of the site where its path was followed, and its product may lie lower at another. A table of the fastest reaction's rates takes each method's own fastest at each temperature. But on a layer each reaction's way in from the gas was followed too, and gives the top where it's the harder step. A layer's loss counts from the intact layer, with any co-reactant apart. It's that of one of the better-held molecules, so a weaker one may go sooner, and the last ones later. A method that has no value for it is given r²SCAN+rVV10's in the fates. Those and the uptakes are a freshly dosed layer's, before any co-reactant. A star marks what is bound to the surface, and ·H a molecule or ligand that has taken up a hydrogen.", "rates": {"about": "Rates are by transition-state theory, from each named method's energies on r²SCAN+rVV10's structures, with a value for each temperature. The spread is the range of the methods' logarithms. rev-vdW-DF2 and optB88-vdW are close kin, so their agreement shows little. Gases are ideal, with their translation, rigid rotation, symmetry number and spin. Calculated vibrations are r²SCAN+rVV10's harmonic ones, of the whole molecule and of the surface's light atoms that it engages. A small imaginary one counts as real, and any under 50 cm⁻¹ is raised to that. Estimated vibrations come from a rule of ours, which turns a gas's rigid motions into soft vibrations and is fitted to calculated ones, so their prefactors are only typical ones. On 919 calculated states, most of them outside that fit, it misses the free energy's thermal part by 12% on average (about 13-fold in a rate at 280 °C), and by far more with bulky ligands, so it's shifted to match a like calculated state where there is one. For a bulky precursor that is bonded or reacting on an insulator's layer, that shift instead comes from fits of ours to how tightly its structure is held, made on about 4,000 calculated states. With each face left out in turn, they miss those states' thermal part by 5% on average (about threefold in a rate at 250 °C). They're less sure in the most crowded states, and at a top that is no saddle. On a conductor's layer the same fits are used, and are less sure, since they were made on insulators. They're corrected there by half of their mean miss on the clean face, for that precursor or else for others. Every site is taken to cover 0.2 nm², to match the calculated one, to ignore its neighbours and to trap each molecule that strikes it while it's empty. Desorption follows from that by detailed balance. “At once” marks a constant over kT/h, about 10¹³ s⁻¹, where this theory fails and no spread is given. A reaction's rate is how fast an unreacted site is converted for good, if that were its only reaction. A product can fall back until its by-product leaves, or until a further step uses it up, which is assumed to take a second. Only the time that a site spends unreacted is counted, so a rate can exceed that step's. A reaction with no barrier, whose product lies below the bound molecule, is taken straight from the gas, with no wait as that molecule, so its rate is an upper limit. A layer's group that leaves as a molecule counts as lost only once it's in the gas. An H atom that splits off an arriving molecule on a metal is assumed not to return. The rate includes the wait for a molecule, so it can't exceed the collisions, and methods that all reach that limit may still differ on the barrier. Tunnelling, other conformers and a weakly bound molecule's free gliding are left out, so the spread isn't the whole error. These are single steps on an ideal face, and not rates of growth.", "celsius": [150, 250, 350], "pressures_Pa": {"precursor": 10, "inhibitor": 100, "co-reactant": 100}}, "surfaces": {"W(110)": {"is": "bare W(110)", "work_function_eV": {"r²SCAN+rVV10": 4.99}}, "SiO₂": {"is": "amorphous SiO₂ with 4.1 OH per nm²", "note": "This is one patch of 1.5 nm² of one glass, whose sites differ from each other and from other patches'. It has strained small rings, and hollows about 5 Å deep.", "its_form_here": "These are the values of another form of the surface, 0.02 eV below the prepared one in r²SCAN+rVV10, to which it relaxed once a molecule was taken off.", "slab's_band_edges_from_the_vacuum_eV": {"r²SCAN+rVV10": {"highest_filled": -7.93, "lowest_empty": -1.73}, "HSE06-D3(BJ)": {"highest_filled": -8.87, "lowest_empty": -1.54}}}}, "precursor_on_the_clean_surfaces": {"SiO₂": {"whole_molecule": {"held_by": "1 hydrogen bond between its O and the face's H", "shortest_distances_Å": {"its O to the face's H": 1.56}, "its_most_stretched_bond": "Hf–O, by 4%", "bader_charge_of_the_bound_molecule_e": 0.09, "binding_energy_eV": {"r²SCAN+rVV10": -1.55, "rev-vdW-DF2": -1.45, "optB88-vdW": -1.84, "HSE06-D3(BJ)": -1.7, "ωB97M-V": -1.61, "spread": "0.39 eV (25%)"}, "vibrations": "calculated", "desorption": {"log10_prefactor_per_second_at_250_C": 20.0, "log10_rate_constant_per_second": {"r²SCAN+rVV10": [2.6, 6.0, 8.2], "rev-vdW-DF2": [3.8, 6.9, 9.0], "optB88-vdW": [-0.9, 3.1, 5.8], "HSE06-D3(BJ)": [0.8, 4.5, 6.9], "ωB97M-V": [1.9, 5.4, 7.7], "spread": [4.7, 3.8, 3.2]}}}, "fastest_reaction_by_r²SCAN+rVV10_at_250_C": {"equation": "O–H* + Hf(MeCp)₂Me(OMe) → O–Hf(MeCp)₂(OMe)* + CH₄", "doubts": ["Some of these results are doubtful; see the notes after them."], "sort": "exchange of its Me with the face's O–H", "lengths_at_its_top_Å": {"O–H, parting": 1.29, "Hf–C, parting": 2.41, "H–C, forming": 1.38, "Hf–O, forming": 3.57}, "reaction_energy_with_the_by_product_in_the_gas_eV": {"r²SCAN+rVV10": -2.88, "rev-vdW-DF2": -2.74, "optB88-vdW": -3.15, "HSE06-D3(BJ)": -2.94, "ωB97M-V": -2.95, "spread": "0.41 eV (14%)"}, "desorption_barrier_of_the_by_product_eV": "The products lie under 0.1 eV higher apart than where the path ended, which may be a strained state.", "vibrations": "calculated and estimated", "log10_prefactor_per_second_at_250_C": 12.4, "notes_on_the_results": {"doubts": ["Another proposed path, which might be lower, came to nothing in DFT."]}}, "other_reactions": [{"equation": "O–H* + Hf(MeCp)₂Me(OMe) → O–Hf(MeCp)₂Me* + MeOH", "r²SCAN+rVV10": {"reaction_energy_with_the_by_product_in_the_gas_eV": -1.07}}]}}, "inhibitor_on_the_clean_surfaces": {"W(110)": {"cell": "1.13 nm², 64 atoms before the gas, 3×3 k-points and 510 eV", "whole_molecule": {"held_by": "2 bonds between its S and the face's W", "shortest_distances_Å": {"its S to the face's W": 2.42}, "bader_charge_of_the_bound_molecule_e": -0.22, "binding_energy_eV": {"r²SCAN+rVV10": -2.16, "rev-vdW-DF2": -1.87, "optB88-vdW": -1.83, "spread": "0.33 eV (15%)"}, "vibrations": "calculated", "desorption": {"log10_prefactor_per_second_at_250_C": 18.3, "log10_rate_constant_per_second": {"r²SCAN+rVV10": [-6.5, -1.8, 1.4], "rev-vdW-DF2": [-3.0, 1.1, 3.8], "optB88-vdW": [-2.5, 1.5, 4.2], "spread": [4.0, 3.3, 2.8]}}}, "fastest_reaction_by_r²SCAN+rVV10_at_250_C": {"equation": "BuSH → SBu* + H*, by S–H scission", "doubts": ["Some of these results are doubtful; see the notes after them."], "sort": "scission of its S–H bond", "bader_charge_of_the_gas's_atoms_at_its_end_e": -1.09, "vibrations": "calculated", "notes_on_the_results": {"doubts": ["No barrier was found on the path to its product, so its rate is an upper limit."]}}, "other_reactions": [{"equation": "BuSH → C₄H₉* + S* + H*, in which further bonds part too", "doubts": ["Some of these results are doubtful; see the notes after them."], "notes_on_the_results": {"doubts": ["Bonds other than its own changed too, and the energies include that.", "A path with a saddle 0.62 eV lower was passed over, for its poorer product or its other stages.", "Its reaction energy is that of a lower form of the product, to which no way was calculated."]}}]}, "SiO₂": {"whole_molecule": {"held_by": "2 hydrogen bonds between its S and the face's H", "shortest_distances_Å": {"its S to the face's H": 2.17}, "bader_charge_of_the_bound_molecule_e": 0.09, "binding_energy_eV": {"r²SCAN+rVV10": -0.94, "rev-vdW-DF2": -0.9, "optB88-vdW": -1.14, "HSE06-D3(BJ)": -1.03, "ωB97M-V": -0.94, "spread": "0.24 eV (26%)"}, "vibrations": "calculated", "desorption": {"log10_prefactor_per_second_at_250_C": 17.4, "log10_rate_constant_per_second": {"r²SCAN+rVV10": [7.6, 9.5, 10.8], "rev-vdW-DF2": [8.1, 9.9, 11.1], "optB88-vdW": [5.2, 7.5, 9.1], "HSE06-D3(BJ)": [6.5, 8.6, 10.0], "ωB97M-V": [7.6, 9.5, 10.8], "spread": [2.9, 2.4, 2.0]}}}, "fastest_reaction_by_r²SCAN+rVV10_at_250_C": {"equation": "OH* + BuSH → SBu* + H₂O", "sort": "condensation of its S–H with the face's O–H group", "lengths_at_its_top_Å": {"S–H, parting": 1.68, "Si–O, parting": 1.74, "H–O, forming": 1.16, "Si–S, forming": 2.47}, "desorption_barrier_of_the_by_product_eV": {"r²SCAN+rVV10": 0.2, "rev-vdW-DF2": 0.06, "optB88-vdW": 0.13, "HSE06-D3(BJ)": 0.06, "ωB97M-V": 0.17, "spread": "0.14 eV (70%)"}, "vibrations": "calculated", "log10_prefactor_per_second_at_250_C": 11.9}, "other_reactions": [{"equation": "BuSH → SBu* + H*, by S–H scission, opening one of the face's Si–O bonds", "notes_on_the_results": {"doubts": ["At 250 °C its product mostly falls back.", "A path with a saddle 0.12 eV lower was passed over, for its poorer product or its other stages."]}}]}}, "inhibitor_layers": {"W(110)": {"form": "a layer of C₄H₉S from BuSH, held by S–W bonds (BuSH → C₄H₉S* + ½ H₂)", "molecules_in_the_cell": 9, "molecules_per_nm2": 6.1, "height_Å": 8.1, "bonds_to_the_face": {"S–W": {"for_each_molecule": 2.9, "mean_Å": 2.48}}, "share_of_the_face_hidden_from_above": 0.99, "widest_opening_from_above_Å": 0.4, "widest_opening_with_one_missing_Å": 3.0, "energy_of_adding_the_first_eV": {"r²SCAN+rVV10": -2.84, "rev-vdW-DF2": -2.58, "optB88-vdW": -2.56, "spread": "0.28 eV (10%)"}, "loss_by_heat": {"equation": "C₄H₉S* → C₄H₉* + S*", "doubts": ["Some of these results are doubtful; see the notes after them."], "vibrations": "calculated and estimated", "notes_on_the_results": {"doubts": ["By r²SCAN+rVV10 at 250 °C its product mostly falls back, so its rate of crossing is an upper limit on its decomposing by this path.", "In C₄H₉S* → C₄H₉* + S* nothing was followed to the gas. Its products were reached by no joined path, and may still lie far above their lowest places. So the molecule may decompose nearly as fast as it crosses that top.", "Its reaction energy is that of a lower form of the product, to which no way was calculated.", "The layer is crowded, in that its weakest molecule gains 0.6 eV less than a lone one in r²SCAN+rVV10. Any one molecule's loss can relieve that, so a fast loss may only thin the layer."]}}, "loss_by_H₂O": {"equation": "C₄H₉S* + H₂O → BuSH + OH*", "doubts": ["Some of these results are doubtful; see the notes after them."], "note": "In r²SCAN+rVV10 its top is crossed far faster than this, and the rate is set by the escape of what leaves.", "vibrations": "calculated", "notes_on_the_results": {"doubts": ["This is of H₂O's binding. The face has rearranged under the bound molecule, in that 1 of its W–S bonds parted. The binding includes that, and no barrier to it was searched for.", "The layer is crowded, in that its weakest molecule gains 0.6 eV less than a lone one in r²SCAN+rVV10. Any one molecule's loss can relieve that, so a fast loss may only thin the layer."]}}}, "SiO₂": {"form": "a layer of C₄H₉S from BuSH, held by S–Si bonds, in place of some of the face's OH (BuSH + OH* → C₄H₉S* + H₂O)", "molecules_in_the_cell": 5, "molecules_per_nm2": 3.4, "height_Å": 3.5, "bonds_to_the_face": {"S–Si": {"for_each_molecule": 1.0, "mean_Å": 2.11}}, "share_of_the_face_hidden_from_above": 0.94, "widest_opening_from_above_Å": 1.6, "widest_opening_with_one_missing_Å": 2.4, "face's_protons_left_in_the_cell": {"O–H": 1}, "energy_of_adding_the_first_eV": {"r²SCAN+rVV10": 0.24, "rev-vdW-DF2": 0.19, "optB88-vdW": 0.06, "HSE06-D3(BJ)": 0.06, "ωB97M-V": 0.2, "spread": "0.18 eV (75%)"}, "notes_on_the_results": {"doubts": ["By r²SCAN+rVV10 this form wouldn't be taken up in 100 s at 100 Pa and then stay for a second, between 100 and 300 °C, so the layer may not form.", "At 200 °C, with the inhibitor at 100 Pa and what it gives off at 0.1 Pa, this layer's free energy is about 1.7 eV a cell above that of the clean face, by r²SCAN+rVV10 and a lone molecule's thermal terms. So it would fill only with more of the inhibitor, or less of that gas."]}}}, "precursor_on_a_full_layer": {"W(110)": {"note": "These take the layer as given, though r²SCAN+rVV10 doesn't show it to stay at 150 or 250 or 350 °C.", "whole_molecule": {"held_by": "no bond or hydrogen bond, going by distances", "shortest_distances_Å": {"its C to an inhibitor's H": 2.75}, "height_of_its_Hf_above_the_undisturbed_layer's_highest_heavy_atom_Å": 4.2, "bader_charge_of_the_bound_molecule_e": 0.0, "binding_energy_eV": {"r²SCAN+rVV10": -0.57, "rev-vdW-DF2": -0.49, "optB88-vdW": -0.76, "spread": "0.27 eV (47%)"}, "vibrations": "estimated", "desorption": {"log10_rate_constant_per_second": {"r²SCAN+rVV10": ["at once", "at once", "at once"], "rev-vdW-DF2": ["at once", "at once", "at once"], "optB88-vdW": [11.0, 12.5, "at once"]}}}}, "SiO₂": "It wasn't calculated, since this layer isn't shown to stay at any of these temperatures, by any of the methods."}, "precursor_on_a_layer_with_one_molecule_missing": {"W(110)": {"note": "These take the layer as given, though r²SCAN+rVV10 doesn't show it to stay at 150 or 250 or 350 °C.", "whole_molecule": {"held_by": "no bond or hydrogen bond, going by distances", "shortest_distances_Å": {"its H to an inhibitor's H": 2.13}, "height_of_its_Hf_above_the_undisturbed_layer's_highest_heavy_atom_Å": 3.0, "bader_charge_of_the_bound_molecule_e": 0.0, "binding_energy_eV": {"r²SCAN+rVV10": -0.72, "rev-vdW-DF2": -0.63, "optB88-vdW": -0.97, "spread": "0.34 eV (47%)"}, "vibrations": "estimated", "desorption": {"log10_prefactor_per_second_at_250_C": 18.8, "log10_rate_constant_per_second": {"r²SCAN+rVV10": [11.5, 12.9, "at once"], "rev-vdW-DF2": [12.5, "at once", "at once"], "optB88-vdW": [8.6, 10.5, 11.8], "spread": [3.9, null, null]}}}, "fastest_reaction_by_r²SCAN+rVV10_at_250_C": {"equation": "Hf(MeCp)₂Me(OMe) → C₁₄H₁₉HfO* + H*, by C–H scission", "doubts": ["Some of these results are doubtful; see the notes after them."], "sort": "scission of one of its C–H bonds", "lengths_at_its_top_Å": {"C–H, parting": 1.61}, "reaction_energy_eV": {"r²SCAN+rVV10": 1.03, "rev-vdW-DF2": 1.27, "optB88-vdW": 0.84, "spread": "0.43 eV (42%)"}, "vibrations": "estimated", "log10_prefactor_per_second_at_250_C": 11.5, "notes_on_the_results": {"doubts": ["By r²SCAN+rVV10 at 250 °C its H could return within a second, so its rate holds only if that H is carried off.", "Its saddle wasn't followed down to the reactants and the products.", "The search met a form of the layer that lies 0.20 eV below the one that it was given, and its energies count from that."]}}, "notes_on_the_results": {"doubts": ["The search met a form of the layer that lies 0.20 eV below the one that it was given, and its energies count from that."]}}, "SiO₂": "It wasn't calculated, since this layer isn't shown to stay at any of these temperatures, by any of the methods."}, "comparison": {"about": "These are calculated steps on ideal slabs, and no forecast of whether or where a film grows, even where the methods agree. A rule that we built on such steps called 22 of 50 published cases of selective deposition rightly (44%), where always saying “no selectivity” gets 25. What follows comes from the same states as the rates above. The precursor's uptake is how often an empty site gains it for at least a second. Where the bound molecule stays that long, every collision is assumed to count, less any that a calculated saddle before that state turns back. Otherwise it's the collisions times the chance of its likeliest reaction that leaves its central atom there. It has a range where a product can fall back or carry that atom off, or where the whole molecule, if it ignored its neighbours, would fill most sites but leaves within a second, as the further step that uses that state up takes a second or no time. Where r²SCAN+rVV10 has a by-product leave within that second, its calculated exit is the further step, and gives no range. By our own criterion the inhibitor stays where a lone molecule takes the layer's form within 100 s at 100 Pa, and then can't return to the gas within a second. A form that loses an H to a metal, or an acidic one to a bare metallic nitride's N or a metal's adsorbed O (whose hop to the metal is assumed), stays instead unless it's over 0.2 eV uphill in free energy, with that H adsorbed or gone as H₂ at 0.1 Pa, and always where we lack the H's energy. The layer is then taken to be complete, unless heat removes one of its molecules, or takes one over the top of a scission on a metal (other than a β hydrogen's), within a second, which may only thin it, and the precursor then has no rate. Nor has it where a form that wouldn't last crosses such a top, or loses one of two fragments other than H, sooner than it returns to the gas. Otherwise, where no form stays the surface is taken to be clean, though a few molecules may still break there, and where only another form does, whose layer wasn't calculated, the precursor has no rate. A layer is full by our own cut-off on what a further molecule gains, and a missing molecule's site is as it was before the inhibitor came. Further bonds, cross-links and reactions of a molecule's leftover ligands are left out, and only a few sorts of loss were searched. A form that has given off a by-product is assumed not to return, though on a hydroxylated oxide it might, by taking a neighbouring OH's proton.", "the_inhibitor's_fate": {"W(110)": {"r²SCAN+rVV10": ["thins or decomposes", "thins or decomposes", "thins or decomposes"], "rev-vdW-DF2": ["thins or decomposes", "thins or decomposes", "thins or decomposes"], "optB88-vdW": ["thins or decomposes", "thins or decomposes", "thins or decomposes"]}, "SiO₂": {"r²SCAN+rVV10": ["reacts too slowly to stay", "reacts too slowly to stay", "reacts too slowly to stay"], "rev-vdW-DF2": ["reacts too slowly to stay", "reacts too slowly to stay", "reacts too slowly to stay"], "optB88-vdW": ["reacts too slowly to stay", "reacts too slowly to stay", "reacts too slowly to stay"], "HSE06-D3(BJ)": ["reacts too slowly to stay", "reacts too slowly to stay", "reacts too slowly to stay"], "ωB97M-V": ["reacts too slowly to stay", "reacts too slowly to stay", "reacts too slowly to stay"]}}, "log10_of_the_precursor's_uptake_on_W(110)_over_that_on_SiO₂": {"without the inhibitor": {"r²SCAN+rVV10": [0.1, 0.8, 1.8], "rev-vdW-DF2": [0.1, 0.9, 1.9], "optB88-vdW": [0.0, 0.0, 0.1], "spread": [0.1, 0.9, 1.8]}}, "at_250_C": {"without the inhibitor": "By r²SCAN+rVV10, on W(110) the precursor binds by 3.1 eV and stays, and is assumed to be taken up at every collision, which is an upper limit, as any barrier on its way in is left out. On W(110) its bound state already has a bond far longer than in the gas, and so is partly reacted. On SiO₂ the precursor is taken up by reacting (O–H* + Hf(MeCp)₂Me(OMe) → O–Hf(MeCp)₂(OMe)* + CH₄), at about 10^3 s⁻¹. Its calculated uptake is within tenfold on the two by all 3 methods. It's over 1 s⁻¹ on both by all 3 methods."}}, "run_times": {"about": "Measured hours of all the calculations that this pair draws on, most of which other records share. A card is a GPU.", "programs": ["dft", "dft", "PET-MAD-S 1.6.0", "simple-dftd3 1.7"], "r²SCAN+rVV10": {"core_hours": 1962.73, "card_hours": 0.62}, "rev-vdW-DF2": {"core_hours": 272.21}, "optB88-vdW": {"core_hours": 273.02}, "HSE06-D3(BJ)": {"core_hours": 0.23, "card_hours": 0.14}, "ωB97M-V": {"core_hours": 0.74, "card_hours": 0.27}, "searches, and other runs": {"core_hours": 658.5, "card_hours": 0.27}}}